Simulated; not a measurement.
{"formula": "Ag2GaAl2", "space_group": "P-3m1", "property": "relaxed structure and formation energy", "method": {"name": "r²SCAN", "program": "dft", "known_error": "On alloys and other crystals with few anions or none in our tests, it missed measured formation enthalpies by 0.05 eV per atom and volumes by 1.5% on average. Its competing phases and elements may have used any of our builds. Put on one zero, their energies agreed within 0.13 meV per atom in nine of ten, but about one magnetic run in fifty ended in another state."}, "notes": ["A learned potential took the relaxation's first steps, and DFT finished it. No distortion of lower symmetry was looked for, except any that an order of spins or orbitals brings, so the crystal may be unstable against one.", "The hull is built from a list of measured and predicted phases of these elements, in the same method. Most of those were relaxed by a learned potential and then loosely by DFT, which in a few left the potential's cell as it was.", "In our tests the cohesive energies of 22 transition metals missed by 0.4 eV per atom on average, and a compound carries its elements' errors in proportion.", "The states at the Fermi level are averaged over about 0.1 eV.", "The formation energy is relative to fcc Ag, α-Ga and fcc Al.", "Our list of phases has no other structure of this formula, so none was compared."], "values": {"formation_energy_eV_per_atom": 0.044, "energy_above_hull_meV_per_atom": 78, "cohesive_energy_eV_per_atom": 3.11, "band_gap_eV": 0.0, "states_at_fermi_level_per_eV_per_atom": 0.33, "unenhanced_sommerfeld_coefficient_mJ_per_K2_per_mol_of_atoms": 0.77, "density_g_per_cm3": 6.75, "volume_Å3_per_atom": 16.69, "magnetic_order": "none", "dimensions_of_bonding": 3, "is_polar": false, "nearest_neighbours_Å": {"Al–Al": 2.75, "Ag–Al": 2.77, "Ag–Ga": 2.86}, "neighbours": {"Ag": "3 Al at 2.77 Å, 3 Ga at 2.86 Å and 6 Ag at 2.94 Å [cuboctahedron]", "Ga": "6 Ag at 2.86 Å and 6 Ga at 2.94 Å [cuboctahedron]", "Al": "9 Al (3 at 2.75 and 6 at 2.94 Å) and 3 Ag at 2.77 Å [anticuboctahedron]"}, "lowest_mixture_of_other_formulas": [{"formula": "AgAl", "space_group": "Pmmn", "share_of_atoms": 0.8, "formation_energy_eV_per_atom": -0.043, "structure_is_from": "Alexandria"}, {"formula": "Ga", "share_of_atoms": 0.2}], "energy_above_that_mixture_meV_per_atom": 78}, "structure": {"cell": {"a": 2.941, "c": 11.144}, "sites": [["Ag", "2d", "1/3", "2/3", 0.2064], ["Ga", "1a", 0, 0, 0], ["Al", "2d", "1/3", "2/3", 0.5969]], "relaxed_in": "r²SCAN", "before_relaxation": {"source": "a calculated one from the Alexandria database", "space_group": "P-3m1", "cell": {"a": 2.946, "c": 11.537}, "sites": [["Ag", "2d", "1/3", "2/3", 0.2077], ["Ga", "1a", 0, 0, 0], ["Al", "2d", "1/3", "2/3", 0.5971]]}}, "notes_on_the_results": {"notes": ["No lower state came from starting with parallel spins."]}, "run_times": {"relaxation_and_ground_state": ["The learned potential PET-MAD, first guess at the structure, which DFT may not use (5 atoms): 9 s on 4 vCPUs (AMD EPYC).", "r²SCAN single point, 5 runs (5 atoms): from 7 s (128 k-points, spin-polarised) to 16 s (576 k-points, spin-polarised, light settings) on 4 vCPUs (Intel Xeon), summing to 52 s.", "r²SCAN relaxation (5 atoms, 676 k-points, 8 steps): 20 s on 4 vCPUs (Intel Xeon).", "r²SCAN relaxation (5 atoms, 1,445 k-points, 5 steps): 11 s on 16 vCPUs (Intel Xeon).", "r²SCAN single point with band energies (5 atoms, 676 k-points, bands at 298 k-points): 24 s on 4 vCPUs (Intel Xeon).", "Together these used 9.9 vCPU-minutes."]}}